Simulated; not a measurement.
{"formula": "Rb3Al2As3", "space_group": "P2_1/m", "property": "relaxed structure and formation energy", "method": {"name": "r²SCAN+rVV10", "program": "dft"}, "notes": ["A learned potential took the relaxation's first steps, and DFT finished it. No distortion of lower symmetry was looked for, except any that an order of spins or orbitals brings, so the crystal may be unstable against one.", "The hull is built from a list of measured and predicted phases of these elements, in the same method. Most of those were relaxed by a learned potential and then loosely by DFT, which in a few left the potential's cell as it was.", "A label such as Rb1 counts that element's sites, in the structure's order.", "The formation energy is relative to bcc Rb, fcc Al and grey As.", "Our list of phases has no other structure of this formula, so none was compared.", "The gap in r²SCAN+rVV10 is typically 20 to 30% too narrow, by our tests."], "values": {"formation_energy_eV_per_atom": -0.72, "energy_above_hull_meV_per_atom": 0, "cohesive_energy_eV_per_atom": 3.11, "band_gap_eV": 1.78, "gap_is_direct": true, "least_direct_gap_eV": 1.78, "density_g_per_cm3": 3.83, "volume_Å3_per_atom": 29.0, "magnetic_order": "none", "dimensions_of_bonding": 3, "is_polar": false, "nearest_neighbours_Å": {"Al–As": 2.44, "Rb–As": 3.37}, "neighbours": {"Rb1": "5 As (1 at 3.37, 1 at 3.40 and 3 at 3.48 Å) [distorted RbAs₅ trigonal bipyramid]", "Rb2": "6 As (4 at 3.50 to 3.64 and 2 at 4.14 Å), 6 Rb at 3.68 to 4.10 Å and 2 Al at 3.93 Å [1 more As at 4.61 Å]", "Rb3": "7 As (5 at 3.43 to 3.61 and 2 at 4.06 Å), 5 Rb (2 at 3.72, 1 at 3.94 and 2 at 4.07 Å) and 4 Al (2 at 4.01 and 2 at 4.02 Å) [1 more As at 4.70 Å]", "Al": "4 As at 2.44 to 2.57 Å and 2 Al at 2.98 and 2.99 Å [AlAs₄ tetrahedron, angles 103 to 117°]", "As1": "4 Al (2 at 2.56 and 2 at 2.57 Å) and 4 Rb (1 at 3.37, 1 at 3.48 and 2 at 3.61 Å)", "As2": "2 Al at 2.44 Å (75° apart) and 7 Rb at 3.40 to 4.06 Å", "As3": "2 Al at 2.46 Å (75° apart) and 7 Rb (4 at 3.48, 1 at 3.52 and 2 at 4.14 Å)"}, "shortest_distances_of_other_pairs_Å": {"Rb–Al": 3.77}, "lowest_mixture_of_other_formulas": [{"formula": "Rb3AlAs2", "space_group": "Ibam", "share_of_atoms": 0.75, "formation_energy_eV_per_atom": -0.637, "structure_is_by_analogy": true}, {"formula": "AlAs", "space_group": "F-43m", "share_of_atoms": 0.25, "formation_energy_eV_per_atom": -0.608, "structure_is_from": "the Materials Project"}], "energy_above_that_mixture_meV_per_atom": -90}, "structure": {"cell": {"a": 7.77, "b": 5.963, "c": 10.647, "beta": 109.86}, "sites": [["Rb", "2e", 0.0285, 0.25, 0.1466], ["Rb", "2e", 0.3569, 0.25, 0.9383], ["Rb", "2e", 0.9592, 0.25, 0.5905], ["Al", "4f", 0.485, 0.0003, 0.3462], ["As", "2e", 0.3174, 0.25, 0.4645], ["As", "2e", 0.6724, 0.25, 0.2641], ["As", "2e", 0.7279, 0.25, 0.8187]], "relaxed_in": "r²SCAN+rVV10", "before_relaxation": {"source": "a guess, made by putting other elements into another crystal's structure, and relaxing or resizing it with learned potentials", "space_group": "P2_1/m", "cell": {"a": 7.786, "b": 6.101, "c": 10.782, "beta": 110.27}, "sites": [["Rb", "2e", 0.0251, 0.25, 0.149], ["Rb", "2e", 0.3596, 0.25, 0.9224], ["Rb", "2e", 0.9445, 0.25, 0.5755], ["Al", "4f", 0.4754, 0.0003, 0.3461], ["As", "2e", 0.3212, 0.25, 0.4703], ["As", "2e", 0.6501, 0.25, 0.2565], ["As", "2e", 0.7419, 0.25, 0.812]]}}, "notes_on_the_results": {"notes": ["Through its 4 As, Al shares edges with 3 Al, and corners with 2 Al (Al–As–Al 117°). That count leaves out Rb.", "No moments survive from a start with parallel spins.", "The band gap is direct, at Γ."], "on_the_method": {"known_error": "On compounds with a large volume per atom in our tests, it missed measured formation enthalpies by 0.06 eV per atom and volumes by 1.7% on average. Its competing phases and elements may have used any of our builds. Put on one zero, their energies agreed within 0.13 meV per atom in nine of ten, but about one magnetic run in fifty ended in another state."}}, "run_times": {"relaxation_and_ground_state": ["The learned potential PET-MAD, first guess at the structure, which DFT may not use (16 atoms): 12 s on 4 vCPUs (AMD EPYC).", "r²SCAN+rVV10 single point, 2 runs (16 atoms): 8 s (24 k-points, spin-polarised) and 9 s (96 k-points) on 16 vCPUs (AMD EPYC).", "r²SCAN+rVV10 relaxation (16 atoms, 24 k-points, 6 steps): 10 s on 16 vCPUs (AMD EPYC).", "r²SCAN+rVV10 single point with band energies (16 atoms, 24 k-points, bands at 63 k-points): 9 s on 16 vCPUs (AMD EPYC).", "r²SCAN+rVV10 single point with band energies (16 atoms, 24 k-points, bands at 5 k-points): 12 s on 4 vCPUs (AMD EPYC).", "Together these used 11 vCPU-minutes."]}}